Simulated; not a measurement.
{"material": "amorphous Hf₉₀La₁₀ oxide", "nominal_atomic_percent": {"Hf": 30.51, "La": 3.39, "O": 66.1}, "how_its_cells_were_made": "The learned potential PET-MAD-S 1.6 cooled 6 melts of about 100 atoms (starting temperature 4300 to 4500 K) at 94 to 99 K/ps, with its pressure corrected to DFT's, to 45% of their starting temperature, and then to 300 K in a few ps. VASP, in r²SCAN+rVV10 without spin, then relaxed each glass's atoms and volume at 0 K. Springs kept the hot anions from pairing. So fast a quench leaves more disorder than a real glass has, and the composition may really crystallise or unmix.", "cells": 6, "density": {"method": "The volume that VASP's r²SCAN+rVV10 gave after the learned potential's quench.", "known_error": "It was 4% from the measured density (root mean square) in 45 oxide glasses and dense films.", "g_per_cm3": 9.08}, "thermal_conductivity": {"method": "Calculated by the harmonic theory of Allen and Feldman, in r²SCAN+rVV10 without spin, by our plane-wave PAW DFT code. That relaxed each cell's atoms again at its volume, to 0.003 eV/Å, and found its force constants by perturbation theory, at 500 eV and Γ. They were interpolated to 4×4×4 wavevectors, with the long-ranged forces of the Born charges. A mode's diffusivity sums its couplings to the others by the heat flux, and we gave that sum's delta function a Gaussian's standard deviation of 1.1 meV, which is four spacings of the lower half of the modes. The modes have Bose–Einstein statistics, and the structure is frozen at every temperature. Anharmonicity, the long free paths of sound waves, any electrons' heat and a film's interfaces are left out.", "known_error": "It usually reads low, and it failed its check on films. For about 55 bulk oxide glasses at room temperature, it gave a median 0.8 of the measured value, and 0.65 to 1.1 for eight in ten. About a quarter of those were measured as diffusivities, which we multiplied by our own heat capacities. For 19 oxide and nitride films the median was 0.8 too, but that range was 0.5 to 1.6, and it predicted the changes between one laboratory's films no better than assuming none. In–Zn and In–Ga–Zn oxides read 0.45 to 0.75, and no oxide of Hf or Zr could be checked. Other temperatures are nearly unchecked, and the cold values can be much lower still, as Si₃N₄'s was at 100 K.", "numerical_tests": "In tests on three to fourteen oxide cells each, other k-points, a higher cutoff or HSE06 moved the value at 300 K by under 2%. Twice the atoms moved Al₂O₃'s by 2%, and SiO₂'s by −1 ± 8%. VASP's force constants, with our own sum, agreed within 3% in two cells.", "cautions": ["Some of these results are doubtful; see the notes after them."], "at_300_k_w_per_m_k": 0.83, "its_standard_error_over_the_cells": 0.006, "by_cell_at_300_k_w_per_m_k": {"1": 0.831, "2": 0.831, "3": 0.806, "4": 0.833, "5": 0.847, "6": 0.835}, "thermal_diffusivity_at_300_k_mm2_per_s": 0.334, "by_temperature_w_per_m_k": {"100 K": 0.417, "150 K": 0.571, "200 K": 0.687, "250 K": 0.771, "300 K": 0.83, "400 K": 0.905, "500 K": 0.946, "600 K": 0.971}, "notes_on_the_results": {"cautions": ["In cells 4 and 6, some interpolated modes away from Γ are imaginary, and are left out."]}}, "minimum_thermal_conductivity": {"method": "Cahill and Pohl's formula, for comparison, with the speeds of sound from Voigt's averages of VASP's r²SCAN+rVV10 elastic constants. For those a learned potential proposed how the ions follow a strain.", "known_error": "For about 75 oxides and nitrides, the value at 300 K was a median 1.0 times the measured one, and 0.7 to 1.6 for eight in ten. Such cells' Young's moduli average about a fifth under the measured ones, so the speeds are probably a tenth low.", "longitudinal_and_transverse_speeds_km_per_s": [4.68, 2.4], "at_300_k_w_per_m_k": 0.88, "at_high_temperature_w_per_m_k": 0.97}, "thermodynamics": {"method": "Our harmonic sums over the same r²SCAN+rVV10 modes of our DFT code, at constant volume.", "known_error": "They weren't checked against measurements. They leave out anharmonicity, expansion, the glass transition and the configurational entropy.", "heat_capacity_j_per_g_k": {"100 K": 0.119, "150 K": 0.175, "200 K": 0.218, "250 K": 0.251, "300 K": 0.274, "400 K": 0.304, "500 K": 0.321, "600 K": 0.331}, "vibrational_entropy_at_300_k_j_per_k_and_mole_of_atoms": 21.0, "zero_point_energy_mev_per_atom": 65.7}, "vibrations": {"method": "Our sums over the same harmonic r²SCAN+rVV10 modes and Allen–Feldman diffusivities of our DFT code, with the cells pooled. A participation ratio is 1 where all atoms share a mode's energy equally.", "known_error": "They weren't checked against measurements. In four cells of various glasses, VASP's wavenumbers agreed within about 5 cm⁻¹ (root mean square). So small a cell describes the lowest band poorly, and overstates a localised mode's participation ratio.", "columns": ["per cent of the modes", "their mean diffusivity in mm²/s", "per cent of the conductivity at 300 K", "their mean participation ratio at Γ", "per cent of the infrared intensity at Γ, by the Born charges of every cell"], "by_wavenumber_per_cm": {"0 to 50": [2.1, 0.75, 6.0, 0.19, 0.2], "50 to 100": [9.0, 0.453, 15.7, 0.24, 0.9], "100 to 150": [10.6, 0.393, 15.8, 0.26, 1.6], "150 to 200": [9.4, 0.333, 11.6, 0.33, 3.5], "200 to 250": [8.2, 0.242, 7.1, 0.34, 5.6], "250 to 300": [6.6, 0.265, 5.9, 0.33, 13.1], "300 to 350": [6.5, 0.299, 6.2, 0.32, 16.3], "350 to 400": [6.8, 0.312, 6.4, 0.32, 13.9], "400 to 450": [6.9, 0.318, 6.1, 0.32, 13.0], "450 to 500": [6.9, 0.31, 5.5, 0.31, 9.0], "500 to 550": [6.7, 0.289, 4.6, 0.29, 7.2], "550 to 600": [5.5, 0.281, 3.3, 0.29, 6.2], "600 to 650": [4.1, 0.288, 2.3, 0.27, 3.3], "650 to 700": [3.2, 0.274, 1.5, 0.27, 1.7], "700 to 750": [3.4, 0.232, 1.2, 0.22, 1.9], "750 to 800": [2.5, 0.14, 0.5, 0.15, 1.2], "800 to 850": [1.3, 0.071, 0.1, 0.06, 1.1], "850 to 900": [0.2, 0.044, 0.0, 0.03, 0.3]}}, "dielectric_response": {"method": "Perturbation theory in r²SCAN+rVV10 by our DFT code, on a shifted 2×2×2 mesh, with the ions' part from the harmonic modes at Γ. One soft mode can dominate that part in a cell, so these are medians over every cell.", "known_error": "These weren't themselves checked against measurements. In 356 oxide cells both constants were a median 2% above those of a method in VASP, whose static constant erred by about 25% against measured oxides. That one was 1.6 to 1.8 times too high for five of nine films with much La or Zr, and only 0.4 to 0.6 of the four highest measured constants, those of Nb₂O₅, SrTa₂O₆, LaLuO₃ and a bismuth borate.", "electronic_dielectric_constant": 4.35, "static_dielectric_constant": 20.6, "mean_born_charges_e": {"Hf": 4.96, "La": 4.29, "O": -2.5}}, "run_times": ["r²SCAN+rVV10 relaxation, perturbation theory with a field and Allen–Feldman sums in our DFT code, 6 runs (98 to 103 atoms): 836 to 1,020 s each on 16 vCPUs (AMD EPYC)."]}